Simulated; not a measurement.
{"formula": "CaAg2S2", "space_group": "P-3m1", "property": "infrared spectrum", "method": {"name": "r²SCAN, from the harmonic vibrations at Γ and the Born charges", "program": "dft", "known_error": "In our tests of r²SCAN on 200 measured infrared and Raman lines of 41 crystals, half of the frequencies were within 1.6% and nine in ten within 7%, soft ones worst, but no intensity was compared with a measurement."}, "notes": ["By symmetry, the optical modes are 2A1g + 2Eg, seen in Raman spectra alone; and 2A2u + 2Eu, seen in infrared spectra alone.", "Only a few kinds of bond are examined in naming a mode's motion, so it may also stretch others.", "The lines are at their harmonic, transverse frequencies. Stability away from Γ wasn't calculated. Intensities are areas, averaged over directions and for a mole of the formula as it's written. A relative one has the largest as 100, and is null where symmetry forbids the line. Brackets give the direction of the field that is absorbed. Only the main shares of the kinetic energy are given.", "The remaining notes are on the crystal's structure and ground state.", "r²SCAN puts Cu's and Ag's filled d levels too high, so such a compound's gap is typically 0.6 to 1.1 eV too narrow, and can close."], "structure": {"cell": {"a": 4.175, "c": 6.862}, "sites": [["Ag", "2d", "1/3", "2/3", 0.3811], ["Ca", "1a", 0, 0, 0], ["S", "2d", "1/3", "2/3", 0.7755]], "relaxed_in": "r²SCAN", "starting_structure": "a calculated one, made by putting other elements into a structure from the Materials Project or the Crystallography Open Database and relaxing it with the learned potential PET-OMat"}, "values": {"infrared_active_lines": 4, "strongest_line_cm-1": 201, "its_intensity_km_per_mol": 1011, "total_intensity_km_per_mol": 1653, "highest_polar_longitudinal_frequency_cm-1": 293, "lines": [{"frequency_cm-1": 79, "symmetry": "Eg", "relative_intensity": null, "raman_active": true, "kinetic_energy": "Ag 94%"}, {"frequency_cm-1": 85, "symmetry": "A1g", "relative_intensity": null, "raman_active": true, "kinetic_energy": "Ag 99%"}, {"frequency_cm-1": 91, "symmetry": "Eu (⊥ c)", "relative_intensity": 6, "raman_active": false, "kinetic_energy": "Ca 37%, Ag 32%, S 31%"}, {"frequency_cm-1": 128, "symmetry": "A2u (∥ c)", "relative_intensity": 12, "raman_active": false, "kinetic_energy": "S 52%, Ag 32%, Ca 16%", "motion": "stretches Ag–S"}, {"frequency_cm-1": 197, "symmetry": "Eg", "relative_intensity": null, "raman_active": true, "kinetic_energy": "S 94%", "motion": "stretches Ag–S"}, {"frequency_cm-1": 201, "symmetry": "Eu (⊥ c)", "relative_intensity": 100, "raman_active": false, "kinetic_energy": "Ca 51%, S 49%"}, {"frequency_cm-1": 219, "symmetry": "A2u (∥ c)", "relative_intensity": 45, "raman_active": false, "kinetic_energy": "Ca 72%, S 28%"}, {"frequency_cm-1": 259, "symmetry": "A1g", "relative_intensity": null, "raman_active": true, "kinetic_energy": "S 99%", "motion": "stretches Ag–S"}]}, "ground_state": {"method": "r²SCAN", "program": "dft", "energy_above_hull_meV_per_atom": 21, "magnetic_order": "none"}, "notes_on_the_results": {"notes": ["The Born charges, as means over directions and each element's atoms, are 1.11 for Ag, 2.64 for Ca and −2.43 for S."]}, "run_times": {"this_property": ["r²SCAN DFPT Γ-point phonons, permittivity and Born charges with their ground state (5 atoms, 288 k-points, further k-points of its own for the field's response): 34 s on 16 vCPUs (AMD EPYC)."]}}